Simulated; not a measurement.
{"step": "CH2CNCH* → CH2CNC* + H*", "face": "Ir(111)", "about": "Part of a network of reactions for the thermal atomic layer deposition of Ir on itself. The slab was cut from the crystal at rev-vdW-DF2's lattice (a = 3.859 Å), and is 11.1 Å thick, with its lowest 67% of atoms held. In rev-vdW-DF2's tests of this slab with Cl, CO and an adatom, a finer k-mesh than the energies' moved an energy of adsorption by up to 0.02 eV (1.0%), a wider cell (where the site was the same) by 0.05 eV (2.3%), and more held layers by 0.06 eV (2.9%), where the percentages are of those energies' mean size.", "method": "Plane-wave PAW DFT in our DFT code. rev-vdW-DF2 made the structures and vibrations, from starts that learned potentials proposed, and r²SCAN+rVV10, optB88-vdW and RPBE are single points on those structures. optB88-vdW is close kin to rev-vdW-DF2, so their agreement shows little, and RPBE has no dispersion, so it binds large fragments too weakly. A star marks what is adsorbed. Each fragment is alone in its cell on a clean face, where a film that grows is crowded and rough. Energies are electronic, with no zero-point energy unless they say so. The slab is Ir96, with its lowest 64 atoms held, in a cell of 1.03 nm² by 27.5 Å, with a dipole correction. Its k-mesh is 2×2 shifted for structures and 3×3 shifted for energies, which are extrapolated from a Gaussian smearing of 0.2 eV. Each energy had a search for lower electronic states. rev-vdW-DF2's also tested for a magnet, and the other methods have spin only where it found one. Wavenumbers are with the slab held still, so by the reduced mass the stretch of a bond to one of its atoms is too low, by up to about half where that atom is much the lighter. Reactants and products are each at their lowest found, and apart, from runs that aren't among those timed here. Atoms count as bonded within 1.22 times the sum of their covalent radii plus 0.1 Å, and hollows of different stacking aren't told apart.", "search": "The learned potential PET-MAD began 18 scans and 40 guesses with the bonds half made, and refined the lowest, which it also tried at 24 other places. Another learned potential climbed from 32 copies of the lowest tops. DFT tried 3 of the lowest paths, and a lower one may exist. Moves between sites and conformers are taken to be faster than the step. One calculator jumped between all these structures, which is the likely cause of any warning on its trajectory's energy.", "known_errors": ["Against 15 barriers of small molecules on Ru, Rh, Ir and NiAl, derived from measurements (three are those of functionals that match molecular beams, one of them RPBE), the mean absolute error was 0.41 eV (46% of the mean size) in rev-vdW-DF2, 0.50 (55%) in r²SCAN+rVV10, 0.35 (39%) in optB88-vdW and 0.16 (18%) in RPBE. On average rev-vdW-DF2 put the 7 from the gas 0.56 eV (77%) too low, the 5 splittings on the surface 0.29 eV (31%) too low and the 3 recombinations 0.28 eV (22%) too high. In rev-vdW-DF2, 29 differences between them of over 0.2 eV (0.87 on average) were 58% off, and 86% had the right sign. So rev-vdW-DF2 missed our pass mark (0.2 eV and 25%, with differences under 50% off and 85% right in sign). RPBE met it. Trends between faces are barely tested. No measured case had a halogen, a precursor or a large ligand, or was on Mo or a silicide.", "A random 162 steps were searched again on PET-MAD alone, about three times as hard and from another seed. In rev-vdW-DF2 its top was over 0.1 eV lower (about 14% of a typical barrier) in 24, and that much higher in 11. Only 10 of the lower ones were converged saddles that lead to the products, and those were at most 0.5 eV lower.", "As a test of the program alone, VASP made r²SCAN+rVV10 single points on the same structures for 1099 steps of smaller fragments without spin. Its barriers differed from our DFT code's by a mean 0.004 eV (0.6% of their mean size), and by at most 0.03."], "outcome": "The top is a saddle that was converged on DFT's forces, with a negative curvature along its mode. DFT relaxations from its two sides gave the structures before and after it. Those could stop at 0.05 eV/Å, so either may be a shelf and no true minimum.", "top_above_the_reactants_eV": {"rev-vdW-DF2": 0.64, "r²SCAN+rVV10": 0.44, "optB88-vdW": 0.81, "RPBE": 0.8, "range": "0.37 eV, 55% of their mean size (0.37 eV without RPBE)"}, "reaction_energy_eV": {"rev-vdW-DF2": 0.12, "r²SCAN+rVV10": -0.08, "optB88-vdW": 0.27, "RPBE": 0.29, "range": "0.37 eV, 195% of their mean size (0.35 eV without RPBE)", "signs": "differ"}, "rates": {"about": "By transition-state theory, at kT/h over the highest in free energy of the top and the two sides, with no tunnelling, diffusion or count of equivalent paths. Where two fragments meet, a constant is per site, and is to be multiplied by both coverages. The adsorbate's atoms vibrate harmonically on a rigid slab, with imaginary modes and those under 50 cm⁻¹ raised to that, which understates the entropy of what is loosely bound.", "°C": [200, 300, 400], "forward": {"rev-vdW-DF2_zero_point_change_to_the_top_eV": -0.14, "rev-vdW-DF2_prefactor_over_the_top_at_300_°C_per_s": "3.8e+12", "log10_rate_constant_per_s": {"rev-vdW-DF2": [7.1, 8.1, 8.8], "r²SCAN+rVV10": [9.2, 9.9, 10.3], "optB88-vdW": [5.4, 6.7, 7.6], "RPBE": [5.5, 6.8, 7.7], "range": [3.8, 3.2, 2.7], "range_without_RPBE": [3.8, 3.2, 2.7]}}, "backward": {"rev-vdW-DF2_zero_point_change_to_the_top_eV": -0.03, "rev-vdW-DF2_prefactor_over_the_top_at_300_°C_per_s": "6.3e+12", "log10_rate_constant_per_s": {"rev-vdW-DF2": [7.5, 8.4, 9.1], "r²SCAN+rVV10": [7.5, 8.5, 9.1], "optB88-vdW": [7.3, 8.3, 9.0], "RPBE": [7.6, 8.5, 9.2], "range": [0.3, 0.2, 0.2], "range_without_RPBE": [0.2, 0.2, 0.1]}}}, "in_rev-vdW-DF2": {"apart": {"CH2CNCH*": "C to 1 Ir (×2); C to 2 Ir", "CH2CNC*": "C to 3 Ir; N to 1 Ir; C to 2 Ir; C to 1 Ir", "H*": "H to 1 Ir"}, "along_the_path": {"before": {"eV_against_the_top_on_the_structures_mesh": -0.56, "parting_C1–H2_Å": 1.1, "bonded": "C to 2 Ir; N to 1 Ir; C to 3 Ir; C to 1 Ir"}, "top": {"eV_against_the_top_on_the_structures_mesh": 0.0, "parting_C1–H2_Å": 1.51, "bonded": "C to 3 Ir; H to 1 Ir; N to 1 Ir; C to 2 Ir; C to 1 Ir"}, "after": {"eV_against_the_top_on_the_structures_mesh": -0.45, "parting_C1–H2_Å": 2.46, "bonded": "C to 3 Ir; H to 1 Ir; N to 1 Ir; C to 2 Ir; C to 1 Ir"}}, "at_the_top": {"bonds_to_the_slab_Å": {"C1–Ir(s)": [1.96, 2.14, 2.16], "H2–Ir(s)": [1.69], "N3–Ir(s)": [2.19], "C4–Ir(s)": [2.06, 2.29], "C5–Ir(s)": [2.16]}, "own_bonds_Å": {"C1–N3": 1.37, "N3–C4": 1.41, "C4–C5": 1.46, "C5–H6": 1.09, "C5–H7": 1.1}, "bader_charge_e": -0.6, "bader_charges_e": {"C1": 0.11, "H2": 0.02, "N3": -0.92, "C4": 0.17, "C5": -0.09, "H6": 0.06, "H7": 0.05}, "work_function_eV": {"clean": 5.75, "with_it": 5.4}, "d_band_centre_of_the_bonded_atoms_when_clean_eV": -2.13, "largest_move_of_a_slab_atom_Å": 0.2, "wavenumbers_cm-1": "838i 203 250 306 404 421 444 510 539 597 631 729 900 978 1059 1111 1165 1395 1826 2977 3060", "structure_Å": "C1 0.00 0.00 1.35; H2 -0.03 -1.43 1.85; N3 -0.90 0.71 2.10; C4 -1.05 2.05 1.69; C5 -2.23 2.78 2.16; H6 -2.03 3.79 2.56; H7 -2.92 2.20 2.78; Ir(s) -1.59 0.59 0.02; Ir(s) -0.10 -1.80 0.20; Ir(s) 1.35 0.57 0.05; Ir(s) -0.08 2.94 0.11; Ir(s) -2.89 2.99 0.11"}}, "run_times": ["a search for a fragment's poses with the learned potential PET-MAD (103 atoms): 529 s on 16 vCPUs (Intel Xeon).", "a search for a step's saddles with the learned potential PET-MAD (103 atoms): 862 s on 16 vCPUs (AMD EPYC).", "rev-vdW-DF2 search for a saddle and its ends in our DFT code, with the learned potential PET-MAD choosing the steps, 2 runs (103 atoms): 741 to 2,112 s each on 16 vCPUs (AMD EPYC, Intel Xeon).", "rev-vdW-DF2 relaxation of a slab in our DFT code (96 atoms): 58 s on 16 vCPUs (AMD EPYC).", "rev-vdW-DF2 single point on a slab in our DFT code, with a search for lower electronic states, 3 runs (96 to 103 atoms): 30 to 465 s each on 16 vCPUs (AMD EPYC).", "r²SCAN+rVV10 single point on a slab in our DFT code, with a search for lower electronic states, 2 runs (96 to 103 atoms): 206 to 282 s each on 16 vCPUs (AMD EPYC).", "optB88-vdW single point on a slab in our DFT code, with a search for lower electronic states, 2 runs (96 to 103 atoms): 52 to 95 s each on 16 vCPUs (AMD EPYC).", "RPBE single point on a slab in our DFT code, with a search for lower electronic states, 2 runs (96 to 103 atoms): 39 to 55 s each on 16 vCPUs (AMD EPYC).", "searches for saddles and their ends with a learned potential, and not DFT (103 atoms): 13 s on one shared H100.", "rev-vdW-DF2 force constants of an adsorbate by finite differences in our DFT code, 2 runs (103 atoms): 397 to 2,366 s each on 16 vCPUs (AMD EPYC, Intel Xeon)."]}